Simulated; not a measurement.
{"material": "Ag(111) on Pd₂Si(10−11) (Fe₂P structure)", "family": "metal films on silicides and a germanide", "design": {"metal": "Ag(111)", "substrate": "Pd2Si(10-11)"}, "interface": "Ag(111) on Pd₂Si(10−11) (Fe₂P structure)", "metal_structure": "fcc", "model": "A clean film on a clean face, at 0 K. It is strained to a common cell with at least six of its atoms to a layer, and never to a smaller one or a multiple of that, even where the two lattices match, so it usually meets the face at many different sites. The work of adhesion is the work to part them, or twice the metal's surface energy if that is less. The contact angle follows from it by the Young–Dupré equation.", "method": "r²SCAN+rVV10 with PAW at 450 eV, in the DFT code. The learned potential PET-MAD searched for the face's reconstruction and the film's placing, and DFT relaxed the lowest that it found, with the ceramic's lower half held and the film's outer layers rigid. There is no dipole correction. Each material's crystal and surface energy, and an insulator's band edges, were calculated once beforehand, and aren't among this design's timed runs.", "check_against_measurements": {"summary": "No measurement of wetting was found for these crystals, so the values are unchecked. On insulating oxides and halides, the same method's changes were 0.73 J/m² off, against 0.84 for predicting none.", "properties": {}}, "work_of_adhesion_J_per_m2": 2.06, "work_to_part_J_per_m2": 2.06, "work_to_part_before_sides_relax_J_per_m2": 2.29, "work_to_part_by_PET_MAD_J_per_m2": 1.63, "contact_angle_degrees": 48, "metal_surface_energy_J_per_m2": 1.24, "ceramic_surface_energy_mean_of_both_faces_J_per_m2": 1.93, "first_layer_above_highest_ceramic_atom_angstrom": 1.94, "first_layer_to_nearest_ceramic_atom": {"Ag–Pd": {"least_angstrom": 2.62, "mean_angstrom": 2.79}, "Ag–Si": {"least_angstrom": 2.58, "mean_angstrom": 3.05}}, "in_the_top_angstrom_of_a_cell_of_the_bare_face": "2 Pd and 2 Si", "area_angstrom2": 85.1, "film_principal_strains": [0.0308, -0.0432], "angle_as_laid_between_film_shortest_in_plane_bond_and_face_shortest_repeat_degrees": 22.2, "k_mesh": [4, 2, 1], "crystals": ["Pd₂Si is indexed in P-62m, with a = 6.460 Å, c = 3.479 Å, as DFT relaxed it. It started from the Crystallography Open Database's entry 9017376, which PET-MAD relaxed first."], "structure_relaxed_by_PET_MAD": {"cell_angstrom": [[-4.493, 5.801, 0.0], [-10.181, -5.801, 0.0], [0.0, 0.0, 28.255]], "elements": ["Pd", "Pd", "Pd", "Pd", "Pd", "Pd", "Si", "Si", "Pd", "Pd", "Si", "Si", "Si", "Si", "Pd", "Pd", "Pd", "Pd", "Pd", "Pd", "Pd", "Pd", "Pd", "Pd", "Si", "Si", "Pd", "Pd", "Si", "Si", "Si", "Si", "Pd", "Pd", "Pd", "Pd", "Pd", "Pd", "Pd", "Pd", "Pd", "Pd", "Si", "Si", "Pd", "Pd", "Si", "Si", "Si", "Si", "Pd", "Pd", "Pd", "Pd", "Ag", "Ag", "Ag", "Ag", "Ag", "Ag", "Ag", "Ag", "Ag", "Ag", "Ag", "Ag", "Ag", "Ag", "Ag", "Ag", "Ag", "Ag", "Ag", "Ag", "Ag", "Ag", "Ag", "Ag", "Ag", "Ag", "Ag", "Ag", "Ag", "Ag", "Ag", "Ag", "Ag", "Ag", "Ag", "Ag", "Ag", "Ag", "Ag", "Ag", "Ag", "Ag", "Ag", "Ag", "Ag", "Ag", "Ag", "Ag"], "positions_angstrom": [[-10.584, -0.358, 5.5], [-3.247, -0.358, 5.5], [-5.583, 1.277, 5.825], [-8.427, -4.524, 5.825], [-11.185, -4.386, 6.166], [-8.341, 1.415, 6.166], [-9.874, -2.426, 6.376], [-7.03, 3.374, 6.376], [-12.352, -1.913, 6.878], [-5.015, -1.913, 6.878], [-3.288, 1.673, 6.707], [-10.625, 1.673, 6.707], [-14.265, -0.186, 7.255], [-6.928, -0.186, 7.255], [-4.877, 3.381, 7.457], [-7.721, -2.42, 7.457], [-9.458, -0.333, 8.05], [-2.121, -0.333, 8.05], [-4.834, 0.491, 8.306], [-12.172, 0.491, 8.306], [-10.018, -3.676, 8.591], [-7.174, 2.124, 8.591], [-2.618, 2.236, 9.062], [-9.955, 2.236, 9.062], [-11.46, -1.576, 9.264], [-4.123, -1.576, 9.264], [-3.888, 4.689, 9.717], [-6.721, -1.109, 9.726], [-4.957, 2.459, 9.774], [-7.793, -3.316, 9.769], [-1.306, 0.577, 10.262], [-8.658, 0.581, 10.282], [-9.446, -1.682, 10.628], [-6.608, 4.106, 10.586], [-3.832, 0.506, 10.946], [-11.162, 0.504, 10.936], [-6.558, 1.262, 11.141], [-9.363, -4.519, 11.122], [-11.714, -3.201, 11.745], [-8.862, 2.656, 11.765], [-4.254, 3.085, 12.109], [-7.089, -2.702, 12.12], [-13.025, -0.846, 12.052], [-5.669, -0.844, 12.101], [-8.262, -0.238, 12.94], [-0.938, -0.184, 12.767], [-9.407, -2.749, 12.913], [-6.579, 3.09, 12.875], [-2.92, 1.33, 13.292], [-10.259, 1.271, 13.196], [-10.96, -1.05, 13.283], [-3.575, -0.976, 13.319], [-5.472, 1.062, 13.57], [-8.263, -4.757, 13.569], [-9.02, 1.228, 15.477], [-11.225, 5.555, 15.582], [-8.916, 4.111, 15.754], [-11.622, -0.195, 15.8], [-13.738, 4.096, 15.474], [-11.373, 2.682, 15.416], [-14.079, -1.532, 14.828], [-16.302, 2.733, 15.256], [-14.08, 1.211, 15.838], [-16.67, -3.029, 15.54], [-18.735, 1.344, 15.799], [-16.485, -0.218, 15.541], [-9.78, 2.72, 17.994], [-7.408, 1.33, 17.948], [-9.57, 5.668, 18.044], [-12.307, 1.318, 18.055], [-9.922, -0.14, 18.017], [-12.098, 4.197, 17.922], [-14.861, -0.206, 18.031], [-12.54, -1.642, 17.949], [-14.653, 2.813, 18.006], [-17.385, -1.583, 18.008], [-15.045, -3.026, 18.011], [-17.129, 1.323, 18.024], [-10.44, 4.279, 20.402], [-8.093, 2.829, 20.402], [-5.747, 1.379, 20.402], [-12.985, 2.829, 20.402], [-10.639, 1.379, 20.402], [-8.292, -0.071, 20.402], [-15.53, 1.379, 20.402], [-13.184, -0.071, 20.402], [-10.838, -1.521, 20.402], [-18.075, -0.071, 20.402], [-15.729, -1.521, 20.402], [-13.383, -2.971, 20.402], [-9.008, 1.379, 22.755], [-11.155, 5.73, 22.755], [-8.809, 4.28, 22.755], [-11.553, -0.071, 22.755], [-13.7, 4.28, 22.755], [-11.354, 2.829, 22.755], [-14.099, -1.521, 22.755], [-16.246, 2.829, 22.755], [-13.9, 1.379, 22.755], [-16.644, -2.971, 22.755], [-18.791, 1.379, 22.755], [-16.445, -0.071, 22.755]]}, "structure_relaxed_by_DFT": {"cell_angstrom": [[-4.493, 5.801, 0.0], [-10.181, -5.801, 0.0], [0.0, 0.0, 28.255]], "elements": ["Pd", "Pd", "Pd", "Pd", "Pd", "Pd", "Si", "Si", "Pd", "Pd", "Si", "Si", "Si", "Si", "Pd", "Pd", "Pd", "Pd", "Pd", "Pd", "Pd", "Pd", "Pd", "Pd", "Si", "Si", "Pd", "Pd", "Si", "Si", "Si", "Si", "Pd", "Pd", "Pd", "Pd", "Pd", "Pd", "Pd", "Pd", "Pd", "Pd", "Si", "Si", "Pd", "Pd", "Si", "Si", "Si", "Si", "Pd", "Pd", "Pd", "Pd", "Ag", "Ag", "Ag", "Ag", "Ag", "Ag", "Ag", "Ag", "Ag", "Ag", "Ag", "Ag", "Ag", "Ag", "Ag", "Ag", "Ag", "Ag", "Ag", "Ag", "Ag", "Ag", "Ag", "Ag", "Ag", "Ag", "Ag", "Ag", "Ag", "Ag", "Ag", "Ag", "Ag", "Ag", "Ag", "Ag", "Ag", "Ag", "Ag", "Ag", "Ag", "Ag", "Ag", "Ag", "Ag", "Ag", "Ag", "Ag"], "positions_angstrom": [[-10.584, -0.358, 5.5], [-3.247, -0.358, 5.5], [-5.583, 1.277, 5.825], [-8.427, -4.524, 5.825], [-11.185, -4.386, 6.166], [-8.341, 1.415, 6.166], [-9.874, -2.426, 6.376], [-7.03, 3.374, 6.376], [-12.352, -1.913, 6.878], [-5.015, -1.913, 6.878], [-3.288, 1.673, 6.707], [-10.625, 1.673, 6.707], [-14.265, -0.186, 7.255], [-6.928, -0.186, 7.255], [-4.877, 3.381, 7.457], [-7.721, -2.42, 7.457], [-9.458, -0.333, 8.05], [-2.121, -0.333, 8.05], [-4.834, 0.491, 8.306], [-12.172, 0.491, 8.306], [-10.018, -3.676, 8.591], [-7.174, 2.124, 8.591], [-2.618, 2.236, 9.062], [-9.955, 2.236, 9.062], [-11.46, -1.576, 9.264], [-4.123, -1.576, 9.264], [-3.863, 4.696, 9.731], [-6.709, -1.096, 9.718], [-4.956, 2.467, 9.748], [-7.8, -3.304, 9.738], [-1.284, 0.587, 10.246], [-8.643, 0.593, 10.274], [-9.438, -1.659, 10.586], [-6.593, 4.123, 10.547], [-3.828, 0.494, 10.931], [-11.174, 0.493, 10.918], [-6.543, 1.276, 11.126], [-9.353, -4.501, 11.121], [-11.706, -3.187, 11.736], [-8.844, 2.702, 11.729], [-4.266, 3.079, 12.066], [-7.094, -2.694, 12.05], [-13.06, -0.822, 12.094], [-5.68, -0.826, 12.112], [-8.284, -0.224, 12.878], [-0.962, -0.186, 12.71], [-9.407, -2.698, 12.866], [-6.588, 3.131, 12.847], [-2.92, 1.351, 13.253], [-10.257, 1.31, 13.139], [-10.968, -1.014, 13.27], [-3.586, -0.938, 13.326], [-5.489, 1.101, 13.549], [-8.241, -4.69, 13.551], [-9.003, 1.195, 15.396], [-11.207, 5.527, 15.517], [-8.911, 4.066, 15.717], [-11.626, -0.211, 15.763], [-13.719, 4.086, 15.419], [-11.37, 2.638, 15.495], [-14.06, -1.527, 14.763], [-16.299, 2.734, 15.252], [-14.082, 1.194, 15.795], [-16.65, -3.032, 15.525], [-18.708, 1.306, 15.726], [-16.46, -0.24, 15.515], [-9.783, 2.714, 17.926], [-7.414, 1.325, 17.85], [-9.569, 5.675, 17.952], [-12.311, 1.323, 17.982], [-9.918, -0.137, 17.931], [-12.096, 4.204, 17.864], [-14.872, -0.209, 17.959], [-12.555, -1.641, 17.881], [-14.662, 2.825, 17.913], [-17.387, -1.578, 17.935], [-15.048, -3.034, 17.911], [-17.126, 1.332, 17.938], [-10.443, 4.292, 20.279], [-8.097, 2.842, 20.279], [-5.75, 1.391, 20.279], [-12.988, 2.842, 20.279], [-10.642, 1.391, 20.279], [-8.296, -0.059, 20.279], [-15.534, 1.391, 20.279], [-13.187, -0.059, 20.279], [-10.841, -1.509, 20.279], [-18.079, -0.059, 20.279], [-15.733, -1.509, 20.279], [-13.386, -2.959, 20.279], [-9.011, 1.392, 22.632], [-11.158, 5.742, 22.632], [-8.812, 4.292, 22.632], [-11.557, -0.059, 22.632], [-13.704, 4.292, 22.632], [-11.358, 2.842, 22.632], [-14.102, -1.509, 22.632], [-16.249, 2.842, 22.632], [-13.903, 1.392, 22.632], [-16.647, -2.959, 22.632], [-18.794, 1.392, 22.632], [-16.448, -0.059, 22.632]]}, "run_times": ["search of a film's placings with PET-MAD (102 atoms): 72 s on 16 vCPUs (AMD EPYC).", "r²SCAN+rVV10 relaxation of a slab, 5 runs (48 to 102 atoms): 52 to 318 s each on 16 vCPUs (AMD EPYC, Intel Xeon)."]}